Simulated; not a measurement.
{"formula": "SrCaS2", "space_group": "R-3m", "property": "Seebeck coefficient against doping and temperature", "of": {"carriers": "holes"}, "method": {"name": "Boltzmann equation at a constant relaxation time, on r²SCAN's bands with spin–orbit coupling and without rVV10", "program": "The DFT code and BoltzTraP2 26.3.1", "known_error": "In our only tests with gaps over 1 eV in r²SCAN, on three oxides and TiCoSb, whose gaps reach 2.2 eV, it fell short of all 14 measured coefficients, typically by a third."}, "notes": ["BoltzTraP2 interpolated the bands from 226 k-points that symmetry leaves distinct, and misses further points near the edges by about 1 meV.", "Each mass is that of one parabolic band with as many holes and the same conductivity or Seebeck coefficient.", "The values without an axis are for grains of all orientations side by side.", "While one sign of carrier conducts, the coefficient depends on how the relaxation time changes with energy, and not on its length. The second set of values has scattering in proportion to the density of states, which in doped crystals missed measurements by more, nearly always falling short, and sometimes had the wrong sign.", "Doping only moves the Fermi level in the static crystal's bands, which is crude at 10²¹ per cm³. Phonon drag and polarons are left out, and whether the crystal can be so doped or so heated isn't calculated.", "The remaining notes are on the crystal's structure and ground state.", "The gap in r²SCAN+rVV10 is typically 20 to 30% too narrow, by our tests."], "caution": "Some of these results are doubtful; see the notes after them.", "structure": {"cell": {"a": 4.133, "c": 20.271}, "sites": [["Sr", "3a", 0, 0, 0], ["Ca", "3b", 0, 0, 0.5], ["S", "6c", 0, 0, 0.2455]], "relaxed_in": "r²SCAN+rVV10", "starting_structure": "a calculated one from the Alexandria database"}, "values": {"net_doping_per_cm3": [1e+18, 1e+19, 1e+20, 1e+21], "seebeck_coefficient_microvolt_per_K": {"300 K": [532, 337, 164, 62], "600 K": [652, 455, 266, 115], "900 K": [721, 523, 329, 157]}, "seebeck_coefficient_with_scattering_by_density_of_states_microvolt_per_K": {"300 K": [448, 256, 98, 30], "600 K": [564, 368, 184, 61], "900 K": [633, 435, 244, 89]}, "seebeck_coefficient_by_axis_microvolt_per_K": {"a": {"300 K": [535, 339, 165, 62], "600 K": [653, 456, 266, 114], "900 K": [722, 524, 330, 158]}, "c": {"300 K": [528, 333, 163, 62], "600 K": [651, 454, 265, 117], "900 K": [720, 522, 328, 156]}}, "conductivity_over_relaxation_time_1e18_per_ohm_m_s": {"300 K": [0.03, 0.29, 2.8, 25], "600 K": [0.027, 0.27, 2.6, 24], "900 K": [0.025, 0.25, 2.5, 23]}, "conductivity_over_relaxation_time_by_axis_1e18_per_ohm_m_s": {"a": {"300 K": [0.029, 0.29, 2.8, 25], "600 K": [0.026, 0.26, 2.6, 24], "900 K": [0.025, 0.25, 2.4, 23]}, "c": {"300 K": [0.031, 0.31, 2.8, 25], "600 K": [0.027, 0.27, 2.7, 24], "900 K": [0.025, 0.25, 2.5, 23]}}, "fermi_level_below_the_valence_band_top_eV": {"300 K": [-0.09, -0.03, 0.05, 0.21], "600 K": [-0.25, -0.13, 0.0, 0.2], "900 K": [-0.43, -0.25, -0.07, 0.17]}, "conductivity_mass_in_electron_masses": {"300 K": [0.95, 0.96, 1.0, 1.1], "600 K": [1.1, 1.1, 1.1, 1.2], "900 K": [1.1, 1.1, 1.1, 1.2]}, "seebeck_mass_in_electron_masses": {"300 K": [1.4, 1.4, 1.5, 2.1], "600 K": [1.7, 1.7, 1.8, 2.1], "900 K": [1.9, 2.0, 2.0, 2.2]}, "highest_power_factor_over_relaxation_time_1e10_W_per_m_K2_s": {"300 K": 9.8, "600 K": 32, "900 K": 57}, "doping_at_that_power_factor_per_cm3": {"300 K": 6e+20, "600 K": 1e+21, "900 K": 1e+21}, "seebeck_coefficient_at_that_power_factor_microvolt_per_K": {"300 K": 81, "600 K": 115, "900 K": 157}, "with_a_coefficient_of_at_least_100_microvolt_per_K": {"highest_power_factor_over_relaxation_time_1e10_W_per_m_K2_s": {"300 K": 9.5}, "doping_at_that_power_factor_per_cm3": {"300 K": 4e+20}, "seebeck_coefficient_at_that_power_factor_microvolt_per_K": {"300 K": 101}}, "gap_of_these_bands_eV": 2.78}, "ground_state": {"method": "r²SCAN+rVV10", "program": "dft", "energy_above_hull_meV_per_atom": 13, "magnetic_order": "none"}, "notes_on_the_results": {"notes": ["The bands have a gap of 2.78 eV, against a gap of 2.81 eV without spin–orbit coupling.", "Within 0.3 eV of their top, the valence bands have maxima at Γ (one valley, shared by 2 bands) and at Γ (one valley, 0.11 eV lower).", "The highest power factor is sought among the dopings of 10¹⁷ to 10²¹ per cm³ that give the coefficient the carriers' own sign, and leave the Fermi level within 0.5 eV of the gap. At 600 and 900 K it is still rising at one of those limits. At 300 K its coefficient is under 100 μV/K in size, so the carriers' own conduction of heat would leave a poor thermoelectric."]}, "run_times": {"this_property": ["r²SCAN single point, 2 runs (4 atoms): 5 s (108 k-points) and 8 s (392 k-points) on 4 vCPUs (AMD EPYC).", "r²SCAN single point with band energies, 2 runs (4 atoms, 108 k-points): 7 s (bands at 68 k-points) and 7 s (bands at 8 k-points) on 4 vCPUs (AMD EPYC).", "r²SCAN+SOC single point with band energies (4 atoms, 108 k-points, bands at 48 k-points): 20 s on 4 vCPUs (Intel Xeon).", "r²SCAN+SOC single point with band energies, 2 runs (4 atoms, 108 k-points): 4 s (bands at 96 k-points) and 10 s (bands at 122 k-points) on 16 vCPUs.", "BoltzTraP2, band interpolation and Boltzmann transport (4 atoms, 6 bands, 226 irreducible k-points): 6 s on 4 vCPUs (AMD EPYC).", "BoltzTraP2, band interpolation and search for valleys (4 atoms, 6 bands, 226 irreducible k-points): 4 s on 4 vCPUs (AMD EPYC).", "Together these used 7.5 vCPU-minutes."]}}